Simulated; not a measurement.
{"formula": "Li2UI6", "space_group": "P-31c", "property": "a calculation that gave no result", "of": {"calculation": "the dielectric response"}, "method": {"name": "the dielectric response, for the crystal as relaxed in r²SCAN+rVV10", "program": "dft"}, "notes": ["Perturbation theory here doesn't take r²SCAN+rVV10 with spin. So this calculation moves atoms for the vibrations and the Born charges, and takes the electronic permittivity from HSE06, or failing that from PBEsol. It also repeats the whole in PBEsol, for comparison.", "The remaining notes are on the crystal's structure and ground state.", "A partly filled 5f shell has several states in r²SCAN, and a calculation can end in one that is up to 0.1 eV per atom above the lowest, with another gap and another ranking of the magnetic orders.", "The ground state's moments on uranium are the spins alone, without the orbital moments that spin–orbit coupling brings. The real moments on uranium, and their order, may be quite different, or they may vanish.", "r²SCAN puts the filled 5f levels of uranium too high and the empty ones too low, so the real gap may be much wider than r²SCAN's, as it was by 1.5 to 2 eV in our tests of three dioxides.", "With spin–orbit coupling a gap in r²SCAN+rVV10 is usually too narrow, so it needn't be nearer the real one than the gap without.", "r²SCAN+rVV10 can choose the wrong magnetic order, or give one to a crystal that really has none."], "caution": "The crystal's structure or ground state is in some doubt; see the notes after the results.", "structure": {"cell": {"a": 7.371, "c": 13.821}, "sites": [["Li", "2a", 0, 0, 0.25], ["Li", "2c", "1/3", "2/3", 0.25], ["U", "2d", "2/3", "1/3", 0.25], ["I", "12i", -0.0019, 0.3313, 0.6252]], "relaxed_in": "r²SCAN+rVV10", "starting_structure": "a calculated one from the Materials Project"}, "ground_state": {"method": "r²SCAN+rVV10", "program": "dft", "energy_above_hull_meV_per_atom": 0, "magnetic_order": "antiferromagnetic", "kind_of_order_is_decided_in_this_method": false}, "notes_on_the_results": {"notes": ["The electrons settled in another magnetic state.", "The remaining notes are on the crystal's structure and ground state.", "The magnetic order is undecided, since the lowest states are too close to rank with confidence.", "The gap depends on the order: in r²SCAN+rVV10 and on the same k-points, another state, with a net moment of 2.0 μB per formula unit, has a gap that is 0.06 eV narrower.", "A distortion to a lower symmetry strains the crystal by up to 0.3% and shifts atoms by up to 0.01 Å, which is averaged out in the structure that is given."]}, "run_times": {"this_calculation": ["r²SCAN+rVV10 single point with Berry-phase polarisation, 26 runs (18 atoms, 75 k-points, spin-polarised): 12 to 43 min each on 16 vCPUs (AMD EPYC), summing to 8.5 h."]}}